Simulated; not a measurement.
{"formula": "Ag6Ga", "space_group": "R-3", "property": "optical response and colour of a metal", "method": {"name": "r²SCAN", "program": "dft", "known_error": "In our tests on 21 metals, its reflectance near 633 nm missed the measured one by 4 percentage points in the median, but by 19 to 28 in copper, TiN and AuAl₂, and in an earlier test by 38 in VN."}, "notes": ["The spectrum is that of independent particles, without local fields or spin–orbit coupling. The free electrons' damping isn't calculated, but taken as 0.1 eV. The transitions between bands are smeared by 0.1 eV, and their lifetimes, which would smooth peaks and dips, are left out.", "A reflectance is a flat surface's at normal incidence, and the colour is that of its mirror reflection in daylight. They and ε are means over polarisations. The film is free-standing and has that mean ε, and the sunlight is AM1.5G. The sphere is far smaller than the wavelength, and a value for a range is a mean over photon energy.", "r²SCAN puts the filled d bands of Ag too high, so any transitions from them begin too low, in a true metal by some tenths of an eV.", "The lowest plasmon is taken as the first energy at which ε₁ rises through zero with an ε₂ under 2, or under 5 if that zero is sharp."], "values": {"unscreened_plasma_energy_of_free_electrons_eV": 7.48, "polarisation_of_plasmon_and_onset": "none, as they are those of the mean ε", "lowest_plasmon_eV": null, "interband_onset_eV": null, "reflectance_percent": {"450 nm": 66, "550 nm": 85, "633 nm": 88, "650 nm": 89}, "permittivity_at_633_nm": {"ε1": -19, "ε2": 5.7}, "interband_ε2": {"0.5 eV": 75, "0.75 eV": 72, "1 eV": 34, "1.25 eV": 17, "1.5 eV": 9.9, "2 eV": 4.8, "3 eV": 5.0, "5 eV": 4.1}, "plasmonic_quality_−ε1/ε2_at_633_nm": 3.3, "colour_CIELAB": {"L*": 94, "a*": -2, "b*": 13, "C*": 13}, "sunlight_absorbed_by_an_opaque_piece_percent": 15, "daylight_through_a_10_nm_film_percent": 44, "width_of_hyperbolic_range_eV": 0.0, "absorption_of_a_small_sphere_in_water_um2_per_um3": {"400 to 700 nm": 27, "700 to 1350 nm": 1.3}, "mean_interband_ε2_from_800_to_2500_nm": 41}, "structure": {"cell": {"a": 12.069, "c": 2.863}, "sites": [["Ag", "18f", 0.0405, 0.2318, 0.7238], ["Ga", "3a", 0, 0, 0]], "relaxed_in": "r²SCAN", "starting_structure": "a guess, made by putting other elements into a known structure and scaling its cell"}, "ground_state": {"method": "r²SCAN", "program": "dft", "energy_above_hull_meV_per_atom": 32, "magnetic_order": "none"}, "notes_on_the_results": {"notes": ["The free electrons' plasma energy is 7.48 eV (7.4 across c and 7.6 along c). The mean ε₁ first rises through zero at 7.15 eV, but with an ε₂ of 2.2 that is too damped to count as a plasmon. With such a loss a zero counts only if its width is under a fifth of its energy, and this one's width is 5.66 eV. The mean ε has no plasmon up to 23 eV.", "Up to 8 eV, the mean ε₂ of the transitions between bands has a local peak of 5.0 at 3.0 eV. It is already over 1 at 0.3 eV, the lowest energy that is looked at, so no onset is given.", "The absorption of a small sphere of it in water has no strong, clear peak between 0.5 and 5 eV, but rises to 103 μm² per μm³ by 5 eV. The sphere's plasmon needs ε₁ near −3.5 and a small ε₂.", "From 7.08 eV to 7.22 eV, ε₁ is negative for one polarisation and positive for another. But to count as hyperbolic it has to be larger in size than ε₂ in both, and no such range is 0.05 eV wide. Within that stretch it comes nearest at 7.13 eV, where ε is −0.06 + 2.3i across c and 0.06 + 2.1i along c."]}, "run_times": {"this_property": ["r²SCAN single point with independent-particle optics (7 atoms, 540 k-points, 103 bands, k·p interpolation between the k-points): 87 s on 4 vCPUs (AMD EPYC)."]}}